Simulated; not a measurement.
{"material": "amorphous Al₀.₅P₀.₅O₁.₄₅N₀.₃₆ on InGaAs₂", "family": "amorphous insulators on silicon, germanium and other cubic channels", "design": {"channel": "InGaAs2", "host": "P", "guest": "Al", "share": 0.5, "nitrogen": 0.2}, "what": "one cell of amorphous Al₀.₅P₀.₅O₁.₄₅N₀.₃₆", "formula": "Al21N16O60P21", "method": "Quenched from the melt with the learned potential PET-MAD, which also gave the vibrations, and relaxed with its cell in r²SCAN (our DFT code). The gap with vibrations is from one snapshot, so its difference from the gap at rest is noisy. A gap is at Γ. It passes over one filled level for every 20 anions, and up to as many empty ones that are spread over fewer than ten atoms. The optical permittivity is from r²SCAN in VASP.", "check_against_measurements": {"summary": "This method failed its check, against internal photoemission from one group on 12 channels and photoemission from seven groups on silicon. Between channels, a change in the insulator's conduction edge over the channel's valence edge was 0.68 eV off (root mean square), where 0.5 was allowed and predicting no change gives 0.70. A change of insulator was 0.69 eV off for electrons, against 0.64, and 0.87 for holes, against 0.92. Without silica, both were about twice as far off as predicting no change. Against internal photoemission, the conduction edges of insulators other than silica lay 0.5 eV too low on silicon, on average, and 0.5 eV too high on germanium. Barriers for holes were 0.7 eV too high on average, and Al₂O₃'s and HfO₂'s on silicon 0.9 to 2.3 eV too high. Nine of the alloy channels weren't compared, SiGe among them. The channel's gap, which the barrier for electrons subtracts, is unchecked, as are the density, the permittivity and the bonds.", "properties": {}}, "caveats": ["By our own rule, a cell is partly crystallised if its cations' strongest Bragg peak is over half a perfect crystal's. Glassy ones have 0.15 to 0.4 of it, and some lie between.", "The hybrid's gaps of these glasses can miss those of real films by about 2 eV either way. Silica's is 9.9 eV against a measured 8.9 (Afanas'ev and Stesmans, 2000)."], "quench_ps": 13.8, "partly_crystallised": false, "density_g_cm3": 2.336, "optical_permittivity_zz": 2.447, "gap_ev": {"r2scan": 4.718, "hse06": 5.815, "dielectric_dependent_pbe0": 8.129, "dielectric_dependent_pbe0_with_vibrations": 7.665}, "cations": {"Al": {"anions_around": 4.143, "median_bond_angstrom": 1.789}, "P": {"anions_around": 3.905, "median_bond_angstrom": 1.538}}, "largest_force_left_ev_angstrom": 0.028, "structure_from_learned_potential": {"lattice_angstrom": [[11.981, 0.0, 0.0], [0.0, 11.981, 0.0], [0.0, 0.0, 11.981]], "sites_fractional": [["O", 0.5296, 0.9216, 0.0954], ["Al", 0.7486, 0.3641, 0.9704], ["O", 0.178, 0.2756, 0.1658], ["O", 0.398, 0.0072, 0.3592], ["Al", 0.6662, 0.3738, 0.7006], ["O", 0.9909, 0.412, 0.7108], ["Al", 0.0156, 0.4962, 0.8244], ["O", 0.9807, 0.5487, 0.0661], ["O", 0.4798, 0.1331, 0.1693], ["Al", 0.8644, 0.1277, 0.7828], ["O", 0.3248, 0.8518, 0.968], ["O", 0.6729, 0.033, 0.5115], ["N", 0.1472, 0.2402, 0.5685], ["O", 0.3484, 0.9243, 0.7372], ["O", 0.1121, 0.4302, 0.9259], ["O", 0.9024, 0.571, 0.8787], ["N", 0.3041, 0.5768, 0.7917], ["O", 0.8811, 0.243, 0.697], ["P", 0.0976, 0.1006, 0.8382], ["P", 0.8143, 0.0165, 0.0094], ["O", 0.7937, 0.4183, 0.6324], ["O", 0.6862, 0.5823, 0.2198], ["O", 0.9978, 0.0694, 0.7637], ["O", 0.2898, 0.408, 0.2856], ["O", 0.6124, 0.982, 0.2771], ["Al", 0.0757, 0.9617, 0.0356], ["P", 0.2161, 0.2939, 0.2801], ["O", 0.2706, 0.5247, 0.1027], ["Al", 0.7392, 0.4842, 0.3075], ["Al", 0.0058, 0.4428, 0.3], ["O", 0.495, 0.6398, 0.5537], ["P", 0.896, 0.636, 0.3908], ["N", 0.0613, 0.2003, 0.9322], ["Al", 0.7611, 0.6971, 0.1782], ["P", 0.0709, 0.3002, 0.4882], ["O", 0.6917, 0.3454, 0.3363], ["N", 0.3867, 0.4601, 0.6112], ["P", 0.8717, 0.577, 0.0034], ["O", 0.204, 0.7691, 0.7886], ["P", 0.9861, 0.0908, 0.1739], ["N", 0.9321, 0.21, 0.1324], ["N", 0.9512, 0.3421, 0.5118], ["O", 0.7627, 0.0694, 0.696], ["P", 0.5064, 0.516, 0.5765], ["O", 0.8303, 0.6894, 0.0464], ["P", 0.3988, 0.9589, 0.6275], ["O", 0.8727, 0.0898, 0.5037], ["P", 0.9396, 0.2217, 0.9933], ["N", 0.1958, 0.1719, 0.7774], ["Al", 0.127, 0.53, 0.0376], ["P", 0.9016, 0.3543, 0.6406], ["O", 0.3206, 0.2819, 0.9505], ["O", 0.0948, 0.5987, 0.758], ["O", 0.7077, 0.8353, 0.1642], ["N", 0.2358, 0.3667, 0.7395], ["P", 0.3107, 0.475, 0.713], ["Al", 0.4869, 0.1987, 0.6606], ["O", 0.1129, 0.4941, 0.209], ["O", 0.1061, 0.066, 0.1395], ["O", 0.872, 0.4062, 0.2557], ["O", 0.542, 0.4553, 0.4667], ["O", 0.1459, 0.8422, 0.082], ["Al", 0.3409, 0.7347, 0.2974], ["P", 0.2407, 0.5143, 0.2249], ["O", 0.526, 0.252, 0.993], ["N", 0.4413, 0.8703, 0.5311], ["O", 0.8303, 0.939, 0.367], ["P", 0.2736, 0.8504, 0.086], ["O", 0.2732, 0.8419, 0.3838], ["O", 0.8711, 0.6986, 0.2805], ["Al", 0.5992, 0.3175, 0.456], ["P", 0.6395, 0.9402, 0.1581], ["Al", 0.641, 0.08, 0.3784], ["N", 0.7014, 0.048, 0.092], ["N", 0.6025, 0.272, 0.6015], ["O", 0.4064, 0.0889, 0.9518], ["O", 0.7748, 0.496, 0.0249], ["O", 0.3449, 0.2167, 0.6171], ["O", 0.3057, 0.9646, 0.138], ["Al", 0.6072, 0.1809, 0.0913], ["P", 0.2335, 0.2449, 0.6703], ["O", 0.2664, 0.6076, 0.3048], ["Al", 0.4246, 0.0226, 0.0804], ["P", 0.4255, 0.2139, 0.9228], ["O", 0.1666, 0.6442, 0.9495], ["N", 0.1041, 0.3269, 0.3618], ["O", 0.5875, 0.498, 0.6733], ["O", 0.4722, 0.7428, 0.3413], ["O", 0.5409, 0.1887, 0.383], ["N", 0.1433, 0.9904, 0.8985], ["N", 0.9794, 0.0875, 0.308], ["O", 0.4835, 0.05, 0.6455], ["O", 0.0022, 0.5647, 0.3805], ["O", 0.2966, 0.2119, 0.3352], ["O", 0.8978, 0.3368, 0.9607], ["Al", 0.804, 0.8255, 0.4679], ["Al", 0.7993, 0.2789, 0.2296], ["Al", 0.4226, 0.1421, 0.3073], ["P", 0.7788, 0.0226, 0.5813], ["N", 0.8461, 0.1351, 0.9387], ["O", 0.8, 0.5562, 0.42], ["O", 0.6731, 0.7807, 0.4585], ["O", 0.794, 0.928, 0.9273], ["N", 0.9265, 0.992, 0.0907], ["O", 0.3213, 0.7569, 0.1548], ["O", 0.4597, 0.2261, 0.8023], ["Al", 0.2521, 0.8928, 0.8459], ["Al", 0.5357, 0.7526, 0.4686], ["O", 0.9106, 0.726, 0.4794], ["O", 0.7104, 0.2857, 0.106], ["Al", 0.1858, 0.3041, 0.8883], ["P", 0.872, 0.0584, 0.3725], ["P", 0.1925, 0.6478, 0.8238], ["P", 0.3505, 0.9232, 0.4419], ["O", 0.7738, 0.1402, 0.3258], ["O", 0.8232, 0.9057, 0.5898], ["O", 0.692, 0.3475, 0.8412], ["O", 0.2956, 0.9951, 0.5429]]}, "structure_after_r2scan": {"lattice_angstrom": [[11.946, 0.146, 0.359], [0.146, 12.29, 0.118], [0.359, 0.118, 11.641]], "sites_fractional": [["O", 0.5338, 0.9237, 0.1078], ["Al", 0.7434, 0.3669, 0.9723], ["O", 0.1823, 0.287, 0.1502], ["O", 0.3841, 0.0096, 0.3504], ["Al", 0.6598, 0.3733, 0.7029], ["O", 0.9879, 0.4057, 0.7137], ["Al", 0.0148, 0.4909, 0.8241], ["O", 0.9715, 0.5372, 0.0767], ["O", 0.4826, 0.1302, 0.1747], ["Al", 0.8707, 0.125, 0.7817], ["O", 0.3196, 0.8432, 0.9582], ["O", 0.6721, 0.0321, 0.5257], ["N", 0.157, 0.2564, 0.5618], ["O", 0.3532, 0.9164, 0.7362], ["O", 0.1123, 0.4292, 0.9271], ["O", 0.8997, 0.5642, 0.8844], ["N", 0.2949, 0.5762, 0.7849], ["O", 0.8688, 0.2458, 0.7046], ["P", 0.1064, 0.1059, 0.8302], ["P", 0.8254, 0.0199, 0.0163], ["O", 0.792, 0.4226, 0.641], ["O", 0.6806, 0.5854, 0.2371], ["O", 0.0107, 0.0826, 0.7519], ["O", 0.2931, 0.4087, 0.2722], ["O", 0.6131, 0.9821, 0.2912], ["Al", 0.0802, 0.9693, 0.0381], ["P", 0.2175, 0.301, 0.2668], ["O", 0.2774, 0.5282, 0.0877], ["Al", 0.7319, 0.4829, 0.3202], ["Al", 0.0033, 0.4478, 0.2938], ["O", 0.5061, 0.6401, 0.5434], ["P", 0.887, 0.6298, 0.4007], ["N", 0.0646, 0.2039, 0.9253], ["Al", 0.7541, 0.6982, 0.1922], ["P", 0.072, 0.305, 0.4844], ["O", 0.6925, 0.3409, 0.3337], ["N", 0.3862, 0.4697, 0.5964], ["P", 0.8647, 0.5687, 0.0133], ["O", 0.1934, 0.7667, 0.7824], ["P", 0.9909, 0.1002, 0.1767], ["N", 0.9328, 0.2158, 0.1326], ["N", 0.9483, 0.3361, 0.514], ["O", 0.7672, 0.0607, 0.7105], ["P", 0.5105, 0.519, 0.5683], ["O", 0.822, 0.6797, 0.0534], ["P", 0.3967, 0.9576, 0.6208], ["O", 0.8732, 0.0804, 0.5138], ["P", 0.9395, 0.2247, 0.9893], ["N", 0.2089, 0.1725, 0.7679], ["Al", 0.1224, 0.5278, 0.0392], ["P", 0.8973, 0.3539, 0.6467], ["O", 0.3217, 0.2787, 0.9495], ["O", 0.0889, 0.597, 0.7526], ["O", 0.7117, 0.8378, 0.1727], ["N", 0.2398, 0.3684, 0.7353], ["P", 0.3082, 0.4779, 0.7051], ["Al", 0.4909, 0.1935, 0.6546], ["O", 0.1186, 0.506, 0.206], ["O", 0.1121, 0.0768, 0.1332], ["O", 0.8708, 0.4086, 0.2583], ["O", 0.5571, 0.4573, 0.4584], ["O", 0.1426, 0.8484, 0.0863], ["Al", 0.3424, 0.7321, 0.2948], ["P", 0.2492, 0.5183, 0.215], ["O", 0.5257, 0.244, 0.993], ["N", 0.4426, 0.873, 0.5199], ["O", 0.8448, 0.9389, 0.3697], ["P", 0.2714, 0.8484, 0.0826], ["O", 0.2722, 0.8395, 0.3839], ["O", 0.8659, 0.6959, 0.289], ["Al", 0.5979, 0.3146, 0.4555], ["P", 0.6423, 0.9411, 0.1679], ["Al", 0.6404, 0.0795, 0.3895], ["N", 0.7043, 0.0461, 0.096], ["N", 0.608, 0.2715, 0.6025], ["O", 0.4058, 0.0873, 0.9612], ["O", 0.7683, 0.4895, 0.0374], ["O", 0.357, 0.2289, 0.6019], ["O", 0.3055, 0.9561, 0.1346], ["Al", 0.6104, 0.1777, 0.0916], ["P", 0.2426, 0.2525, 0.6613], ["O", 0.2781, 0.6024, 0.3], ["Al", 0.427, 0.0216, 0.0921], ["P", 0.4271, 0.2074, 0.9257], ["O", 0.1492, 0.6432, 0.9482], ["N", 0.1032, 0.3339, 0.352], ["O", 0.579, 0.4941, 0.6719], ["O", 0.4742, 0.7455, 0.3303], ["O", 0.5359, 0.1859, 0.3921], ["N", 0.1443, 0.9939, 0.8917], ["N", 0.9845, 0.0963, 0.3143], ["O", 0.4739, 0.0507, 0.633], ["O", 0.9947, 0.5594, 0.3852], ["O", 0.2928, 0.2171, 0.3244], ["O", 0.8939, 0.3357, 0.9528], ["Al", 0.8056, 0.8248, 0.4674], ["Al", 0.8013, 0.286, 0.2262], ["Al", 0.4203, 0.1444, 0.3154], ["P", 0.7773, 0.0147, 0.5921], ["N", 0.8522, 0.1363, 0.9413], ["O", 0.7916, 0.5517, 0.4327], ["O", 0.6754, 0.7879, 0.4453], ["O", 0.8207, 0.9313, 0.9341], ["N", 0.9328, 0.003, 0.1007], ["O", 0.3161, 0.754, 0.1513], ["O", 0.4643, 0.2135, 0.8001], ["Al", 0.2447, 0.8849, 0.8392], ["Al", 0.5396, 0.7549, 0.4558], ["O", 0.9001, 0.7157, 0.4914], ["O", 0.7086, 0.2815, 0.1059], ["Al", 0.1888, 0.3044, 0.8896], ["P", 0.8749, 0.0578, 0.3782], ["P", 0.1813, 0.6474, 0.8184], ["P", 0.3454, 0.9215, 0.4364], ["O", 0.7739, 0.1342, 0.3347], ["O", 0.8145, 0.8973, 0.5967], ["O", 0.6807, 0.3543, 0.8477], ["O", 0.288, 0.989, 0.5446]]}, "run_times": ["r²SCAN and HSE06 on the channel's crystal in our DFT code (8 atoms): 279 s on 16 vCPUs (AMD EPYC).", "melt, quench and vibrations of the glass with PET-MAD, 6 runs (118 atoms): 2,009 to 2,146 s each on 4 vCPUs (AMD EPYC).", "r²SCAN relaxation of the glass in our DFT code, 6 runs (118 atoms): 98 to 514 s each on 16 vCPUs (AMD EPYC, Intel Xeon).", "levels of the glass in our DFT code, once with HSE06 and twice with dielectric-dependent PBE0, 6 runs (118 atoms): 332 to 387 s each on 16 vCPUs (AMD EPYC, Intel Xeon).", "melt and quench of the insulator on the channel with PET-MAD, 10 runs (268 atoms): 627 to 3,423 s each on 16 vCPUs (AMD EPYC, Intel Xeon).", "r²SCAN relaxation of the stack in our DFT code, 10 runs (268 atoms): 294 to 1,040 s each on 16 vCPUs (AMD EPYC, Intel Xeon)."]}